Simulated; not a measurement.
{"formula": "CaCuAuP", "space_group": "P4/nmm", "property": "electric field gradients and quadrupole couplings", "method": {"name": "r²SCAN", "program": "dft", "known_error": "These runs use's own PAW data, which differ from the ground state's."}, "notes": ["The gradients are for atoms at rest. Vzz is the tensor's principal value of largest size. A coupling is the size of eQVzz/h, for the isotope's tabulated quadrupole moment Q (Stone, IAEA, INDC(NDS)-0833, 2021).", "Spin–orbit coupling is left out, which can move the gradients at and beside Au. In our tests it moved some heavy elements' by next to nothing, and Bi's in Bi₂Se₃ by over half."], "caution": "Some of these results are doubtful; see the notes after them.", "structure": {"origin_choice": 2, "cell": {"a": 3.841, "c": 10.163}, "sites": [["Ca", "2c", 0.25, 0.25, 0.2482], ["Cu", "2a", 0.75, 0.25, 0], ["Au", "2b", 0.75, 0.25, 0.5], ["P", "2c", 0.25, 0.25, 0.8631]], "relaxed_in": "r²SCAN", "starting_structure": "a calculated one from the Alexandria database"}, "values": {"sites": {"Ca": {"Vzz_1e21_V_per_m2": 0.09, "asymmetry": 0.0, "isotope": "43Ca", "quadrupole_coupling_size_MHz": 0.09, "highest_NQR_line_MHz": 0.019}, "Cu": {"Vzz_1e21_V_per_m2": 1.47, "asymmetry": 0.0, "isotope": "63Cu", "quadrupole_coupling_size_MHz": 7.83, "highest_NQR_line_MHz": 3.92}, "Au": {"Vzz_1e21_V_per_m2": 38.7, "asymmetry": 0.0, "Vzz_axis": "along c", "isotope": "197Au", "quadrupole_coupling_size_MHz": 511, "highest_NQR_line_MHz": 256}, "P": {"Vzz_1e21_V_per_m2": -0.82, "asymmetry": 0.0}}}, "ground_state": {"method": "r²SCAN", "program": "dft", "energy_above_hull_meV_per_atom": 71, "magnetic_order": "none"}, "notes_on_the_results": {"notes": ["By Löwdin's projections in the DFT code, Au's d orbitals hold 9.72 electrons, and dxy + dx²−y² − (dxz + dyz)/2 − dz² is −0.03, with z along the axis of Vzz. These counts move charge from anions to cations, so they compare only between sites with like neighbours, and to about 0.03 electron. A positive imbalance makes Vzz more positive, but uneven p orbitals, which aren't counted, often outweigh it.", "The gradient at Au is less sure than the known error says. Those of linear gold(I) were 11 to 38% too small, and those of square-planar gold(III) up to 1.9 mm/s off, most of all where the measured one is near zero.", "At Ca, Cu and P, a coarser mesh of k-points may change the gradient by up to a quarter, or by 0.04 × 10²¹ V/m² where it is small."]}, "run_times": {"this_property": ["r²SCAN single point with electric field gradients (8 atoms, 2,700 k-points): 1.8 min on 4 vCPUs (Intel Xeon).", "r²SCAN single point with electric field gradients on a coarser k-mesh as a check (8 atoms, 1,296 k-points): 48 s on 4 vCPUs (Intel Xeon).", "r²SCAN single point (8 atoms, 588 k-points): 19 s on 4 vCPUs (AMD EPYC).", "Together these used 12 vCPU-minutes."]}}